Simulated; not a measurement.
{"formula": "Co3TeO8", "space_group": "P1", "property": "electric field gradients and quadrupole couplings", "method": {"name": "r²SCAN+U (U = 2.3 eV on Co)", "program": "dft", "known_error": "In our tests on 74 crystals, none a known magnet or with a U, 83 quadrupole couplings lay typically 10% from the measured ones, but small ones can be far off, and in four salts with nearly degenerate d orbitals Fe's Mössbauer splittings were mostly 1.6 to 3 times too large."}, "notes": ["The gradients are for atoms at rest. Vzz is the tensor's principal value of largest size. A coupling is the size of eQVzz/h, for the isotope's tabulated quadrupole moment Q (Stone, IAEA, INDC(NDS)-0833, 2021). A site's number counts its element's sites in the structure's order.", "Spin–orbit coupling is left out, which can move the gradients at and beside Te. In our tests it moved some heavy elements' by next to nothing, and Bi's in Bi₂Se₃ by over half.", "The gradients are those of the magnetic state, whose order, uneven filling of the orbitals or slight distortion can give a site a gradient or an asymmetry that the structure's symmetry forbids. Where it makes a site's atoms differ, the largest is given. An NQR line leaves out the hyperfine field of that order, which would split it.", "The remaining notes are on the crystal's structure and ground state.", "The crystal's structure is within 0.1 Å of space group P2.", "In our tests on oxides, the gap in r²SCAN with a U missed measured ones by 0.5 eV on average, and was about as often too wide as too narrow.", "r²SCAN+U can choose the wrong magnetic order, or give one to a crystal that really has none.", "With a U, an order of the d orbitals can distort a crystal far more than it really does."], "caution": "Some of these results are doubtful; see the notes after them.", "values": {"sites": {"Co1": {"Vzz_1e21_V_per_m2": 1.04, "asymmetry": 0.58, "Vzz_axis": "at 17° to its shortest bond (to O)", "isotope": "59Co", "quadrupole_coupling_size_MHz": 10.6, "highest_NQR_line_MHz": 2.19}, "Co2": {"Vzz_1e21_V_per_m2": -1.03, "asymmetry": 0.91, "Vzz_axis": "towards a neighbouring O", "isotope": "59Co", "quadrupole_coupling_size_MHz": 10.4, "highest_NQR_line_MHz": 2.04}, "Co3": {"Vzz_1e21_V_per_m2": -4.65, "asymmetry": 0.58, "Vzz_axis": "at 76° to its shortest bond (to O)", "isotope": "59Co", "quadrupole_coupling_size_MHz": 47.2, "highest_NQR_line_MHz": 9.76}, "Te": {"Vzz_1e21_V_per_m2": -2.7, "asymmetry": 0.23}, "O1": {"Vzz_1e21_V_per_m2": -9.63, "asymmetry": 0.44, "isotope": "17O", "quadrupole_coupling_size_MHz": 5.96, "highest_NQR_line_MHz": 1.72}, "O2": {"Vzz_1e21_V_per_m2": -12.8, "asymmetry": 0.86, "isotope": "17O", "quadrupole_coupling_size_MHz": 7.9, "highest_NQR_line_MHz": 2.14}, "O3": {"Vzz_1e21_V_per_m2": -14.6, "asymmetry": 0.22, "isotope": "17O", "quadrupole_coupling_size_MHz": 9.03, "highest_NQR_line_MHz": 2.68}, "O4": {"Vzz_1e21_V_per_m2": -14.5, "asymmetry": 0.42, "isotope": "17O", "quadrupole_coupling_size_MHz": 8.96, "highest_NQR_line_MHz": 2.6}, "O5": {"Vzz_1e21_V_per_m2": -14.7, "asymmetry": 0.4, "isotope": "17O", "quadrupole_coupling_size_MHz": 9.13, "highest_NQR_line_MHz": 2.66}, "O6": {"Vzz_1e21_V_per_m2": -14.6, "asymmetry": 0.23, "isotope": "17O", "quadrupole_coupling_size_MHz": 9.05, "highest_NQR_line_MHz": 2.69}, "O7": {"Vzz_1e21_V_per_m2": -13.4, "asymmetry": 0.81, "isotope": "17O", "quadrupole_coupling_size_MHz": 8.28, "highest_NQR_line_MHz": 2.26}, "O8": {"Vzz_1e21_V_per_m2": 4.4, "asymmetry": 0.76, "isotope": "17O", "quadrupole_coupling_size_MHz": 2.72, "highest_NQR_line_MHz": 0.749}}}, "structure": {"cell": {"a": 4.302, "b": 4.853, "c": 5.332, "alpha": 90, "beta": 90.02, "gamma": 90.97}, "sites": [["Co", "1a", 0, 0, 0], ["Co", "1a", 0.0011, 0.4999, 0.2784], ["Co", "1a", 0.5008, 0.5013, 0.8032], ["Te", "1a", 0.5002, 0.0009, 0.5003], ["O", "1a", 0.2349, 0.3313, 0.0319], ["O", "1a", 0.2395, 0.8312, 0.25], ["O", "1a", 0.2611, 0.8216, 0.7619], ["O", "1a", 0.267, 0.3323, 0.5351], ["O", "1a", 0.7337, 0.6699, 0.5342], ["O", "1a", 0.7382, 0.1785, 0.7634], ["O", "1a", 0.7652, 0.1677, 0.253], ["O", "1a", 0.7668, 0.6657, 0.0284]], "relaxed_in": "r²SCAN+U (U = 2.3 eV on Co)", "starting_structure": "a calculated one from the Alexandria database"}, "ground_state": {"method": "r²SCAN+U", "program": "dft", "energy_above_hull_meV_per_atom": 82, "magnetic_order": "ferromagnetic"}, "notes_on_the_results": {"notes": ["By Löwdin's projections, Co1's d orbitals hold 7.18 electrons, and dxy + dx²−y² − (dxz + dyz)/2 − dz² is +0.04, with z along the axis of Vzz; Co2's d orbitals hold 7.19 electrons, and dxy + dx²−y² − (dxz + dyz)/2 − dz² is −0.03, with z along the axis of Vzz; Co3's d orbitals hold 7.17 electrons, and dxy + dx²−y² − (dxz + dyz)/2 − dz² is −0.14, with z along the axis of Vzz. These counts move charge from anions to cations, so they compare only between sites with like neighbours, and to about 0.03 electron. A positive imbalance makes Vzz more positive, but uneven p orbitals, which aren't counted, often outweigh it.", "Where the asymmetry is near 1, Vzz's sign and axis say little.", "The remaining notes are on the crystal's structure and ground state.", "The crystal's relaxation began in space group P2 with 12 atoms in the primitive cell, and didn't keep that symmetry.", "The electrons with a U may settle in several states, and this is the lowest that a search found in this cell."]}, "run_times": {"this_property": ["r²SCAN+U single point with electric field gradients (12 atoms, 336 k-points, spin-polarised): 3.5 min on 16 vCPUs (Intel Xeon).", "r²SCAN+U single point (12 atoms, 336 k-points, spin-polarised): 4.4 min on 16 vCPUs (Intel Xeon).", "Together these used 2.1 vCPU-hours."]}}